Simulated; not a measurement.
{"formula": "CsRbPuBr6", "space_group": "P-31c", "property": "refractive index and optical absorption", "method": {"name": "r²SCAN+rVV10 by independent particles, moved to HSE06's gap, without excitons, local fields, phonons or spin–orbit coupling", "program": "dft", "known_error": "We have no test on magnets, and in our tests on 54 other crystals with direct gaps over 1.2 eV, it missed the refractive index measured below the gap by 3% on average."}, "notes": ["Spin–orbit coupling, which is left out, splits a partly filled f shell, and may change the gap and this spectrum markedly.", "The onsets share the error of HSE06's gap. We have no test on such magnets, and in our tests on four magnetic dioxides of actinides HSE06 missed the measured gap by 0.3 eV on average.", "The remaining notes are on the crystal's structure and ground state.", "A partly filled 5f shell has several states in r²SCAN, and a calculation can end in one that is up to 0.1 eV per atom above the lowest, with another gap and another ranking of the magnetic orders.", "r²SCAN puts the filled 5f levels of plutonium too high and the empty ones too low, so the real gap may be much wider than r²SCAN's, as it was by 1.5 to 2 eV in our tests of three dioxides.", "r²SCAN+rVV10 can choose the wrong magnetic order, or give one to a crystal that really has none."], "caution": "Some of these results are doubtful; see the notes after them.", "structure": {"cell": {"a": 8.447, "c": 12.544}, "sites": [["Cs", "2b", 0, 0, 0], ["Rb", "2c", "1/3", "2/3", 0.25], ["Pu", "2d", "2/3", "1/3", 0.25], ["Br", "12i", 0.0595, 0.4027, 0.6252]], "relaxed_in": "r²SCAN+rVV10", "starting_structure": "a calculated one from the Alexandria database"}, "values": {"refractive_index_at_long_wavelengths": 1.74, "electronic_permittivity": 3.02, "refractive_index_at_589_nm": 1.82, "refractive_index_at_589_nm_by_polarisation": {"across c": 1.83, "along c": 1.81}, "birefringence_at_long_wavelengths": 0.042, "birefringence_at_589_nm": 0.068, "abbe_number": null, "onset_of_direct_absorption_at_1_per_μm_eV": 2.51, "onset_above_band_gap_eV": 0.31, "onset_of_direct_absorption_at_10_per_μm_eV": 3.11, "direct_absorption_at_589_nm_per_μm": 0, "efficiency_of_an_ideal_solar_cell_0.5_μm_thick_by_direct_absorption_percent": 12.3}, "ground_state": {"method": "r²SCAN+rVV10", "program": "dft", "energy_above_hull_meV_per_atom": 77, "magnetic_order": "ferromagnetic", "kind_of_order_is_decided_in_this_method": false}, "notes_on_the_results": {"notes": ["Every transition is moved up by 1.17 eV, which makes the least direct gap 2.20 eV, as in HSE06. That is also its band gap.", "The transition across r²SCAN+rVV10's least direct gap, at Γ, is forbidden or nearly so: its Kane energy 2|p|²/m is under 0.01 eV. The first transition at that point whose mean Kane energy is 1 eV or more lies 2.95 eV higher.", "Direct absorption that is under 1 per μm, but can still matter in a thick piece, begins at the least direct gap of 2.20 eV.", "Some polarisation reaches 1 per μm at 2.26 eV, and at 2.68 eV all of them do, a spread of 0.42 eV. By axis, it is first reached at 2.61 eV across c and 2.29 eV along c. In between, the strongest absorption falls back to 0.70 per μm, at 2.41 eV.", "Up to 9 eV, the mean ε₂, smoothed by 0.1 eV, has 6 peaks, of which the lowest in energy and the most prominent are 0.90 at 3.1 eV, 1.7 at 4.8 eV, 3.0 at 6.3 eV and 3.0 at 7.6 eV.", "The mean index rises by 0.0877 from 656 to 486 nm, for an Abbe number of 9.4, which doesn't count, since the crystal absorbs at or near those wavelengths.", "Sunlight (AM1.5G) offers 10.5 mA/cm² above the band gap of 2.20 eV, of which a film 500 nm thick on a mirror, with no reflection at its front, absorbs 7.1. With only the radiative loss of a perfect absorber with that gap, a film's efficiency would be 12.3%. That is as uncertain as the absorption near the edge.", "The shift exceeds the gap that it corrects, so the strength of the absorption near the edge is uncertain. Where that absorption is strong, the index is uncertain too, even at long wavelengths. In a magnet one shift for all transitions is crude, and those within an ion's own shell, which colour many such crystals, are missing. Its magnetic order, with its orbitals, has less symmetry than the given structure, and so adds to any difference between polarisations. Domains, or warmth, would average that part out. With Pu, spin–orbit coupling could lower the edge by anything from almost nothing to about 1.2 eV, and no value from this spectrum is corrected for that. If p, d or f levels of Pu form a band edge, spin–orbit coupling mixes them, which can brighten a weak or forbidden transition, though not one that parity forbids, and can shrink the spread between polarisations. r²SCAN+rVV10 misplaces the f levels of Pu, so the transitions from or to them are unreliable.", "The order of its spins splits polarisations that the given structure makes alike, so the spread of the onsets is unsure, and the birefringence may owe something to that order.", "The remaining notes are on the crystal's structure and ground state.", "The ground state's moments on plutonium are the spins alone, without the orbital moments that spin–orbit coupling brings. The real moments on plutonium, and their order, may be quite different, or they may vanish.", "The magnetic order is undecided, since the lowest states are too close to rank with confidence.", "A distortion to a lower symmetry strains the crystal by up to 1.1% and shifts atoms by up to 0.04 Å, which is averaged out in the structure that is given."]}, "run_times": {"this_property": ["HSE06 single point with band energies, 2 runs (18 atoms, 12 k-points, bands at 5 k-points, spin-polarised): 12 to 22 min each on 32 vCPUs (Intel Xeon).", "PBEsol+U single point, 2 runs (18 atoms, 3 k-points, spin-polarised): 24 s to 4.0 min each on 4 vCPUs (Intel Xeon).", "PBEsol+U search for the lowest filling of the orbitals (18 atoms, 3 k-points, spin-polarised, light settings): 2.9 min on 4 vCPUs (Intel Xeon).", "r²SCAN+rVV10 single point with independent-particle optics, 2 runs (18 atoms, 63 k-points, spin-polarised): 2.1 min (1 k-point for the optics, 57 empty bands) and 22 min (152 empty bands, k·p interpolation between the k-points) on 16 vCPUs (Intel Xeon).", "Together these used 25 vCPU-hours."]}}